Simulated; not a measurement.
{"formula": "Mg5ZrAu4", "space_group": "P4/mmm", "property": "a calculation that gave no result", "of": {"calculation": "a calculation of field gradients", "settings": {"element": "Au", "spin_orbit": false}}, "method": {"name": "a calculation of field gradients, for the crystal as relaxed in r²SCAN", "program": "dft"}, "notes": ["The remaining notes are on the crystal's structure and ground state.", "r²SCAN can give a metal moments that are too large, or that the real one lacks, and can choose the wrong order."], "caution": "The crystal's structure or ground state is in some doubt; see the notes after the results.", "structure": {"cell": {"a": 3.21, "c": 17.967}, "sites": [["Mg", "1a", 0, 0, 0], ["Mg", "2g", 0, 0, 0.1878], ["Mg", "2g", 0, 0, 0.3737], ["Zr", "1d", 0.5, 0.5, 0.5], ["Au", "2h", 0.5, 0.5, 0.0936], ["Au", "2h", 0.5, 0.5, 0.2825]], "relaxed_in": "r²SCAN", "starting_structure": "a calculated one from the Alexandria database"}, "ground_state": {"method": "r²SCAN", "program": "dft", "energy_above_hull_meV_per_atom": 93, "magnetic_order": "antiferromagnetic", "kind_of_order_is_decided_in_this_method": false}, "notes_on_the_results": {"notes": ["The electrons settled in another state when they were calculated again.", "The remaining notes are on the crystal's structure and ground state.", "The magnetic order is undecided, since the lowest states are too close to rank with confidence.", "In its magnetic order, a distortion strains the crystal by up to 0.2% and shifts atoms by up to 0.03 Å, which is averaged out in the structure that is given."]}, "run_times": {"this_calculation": ["r²SCAN single point with electric field gradients, 3 runs (40 atoms, spin-polarised, 800 eV cutoff): from 5.2 min (84 k-points) to 11 min (132 k-points) on 16 vCPUs, summing to 26 min."]}}